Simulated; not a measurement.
{"formula": "NiCO3", "space_group": "R-3c", "property": "relaxed structure and ground state", "method": {"name": "PBE+U (U = 6.2 eV on Ni)", "program": "dft", "in_general": "The crystal is relaxed with density functional theory in a plane-wave PAW code, using PBE+U, with spin. That is PBE, a GGA functional, with Dudarev's U of 2.4 eV on V, 2.8 eV on Cr, 3.9 eV on Mn, 3.5 eV on Fe, 3.32 eV on Co, 6.2 eV on Ni, 4.38 eV on Mo and 6.2 eV on W. DFT starts from a learned potential's guess (PET-MAD or PET-OMat) where that lies near the starting structure, and from the starting structure too where the guess goes far. A few collinear magnetic orders are tried wherever a moment survives, and the relaxation keeps the starting symmetry unless such an order, or an order of the orbitals, lowers it. All this is at 0 K, for perfectly ordered crystals, without zero-point energy, spin–orbit coupling or long-range dispersion forces. Each U acts on the metal's d orbitals, made orthogonal to its neighbours' orbitals. The values are those that Wang et al. use (2021, Sci. Rep. 11, 15496), but we refitted V's, Cr's and Fe's to measured enthalpies, since theirs act on other orbitals and are too strong on these. With a U the d electrons can settle in several states, so the DFT code searches for the lowest within the cell. Where its orbitals have less symmetry than the crystal, the atoms are free to follow.", "caveats": ["The reference energies of O₂, F₂, Cl₂ and each metal with a U, and most values of U, were fitted to measured formation enthalpies, which may have included this crystal's."]}, "structure": {"cell": {"a": 4.673, "c": 15.021}, "sites": [["Ni", "6b", 0, 0, 0], ["C", "6a", 0, 0, 0.25], ["O", "18e", 0.2767, 0, 0.25]], "relaxed_in": "PBE+U (U = 6.2 eV on Ni)", "starting_structure": "a measured one from the Crystallography Open Database", "before_relaxation": {"space_group": "R-3c", "cell": {"a": 4.612, "c": 14.735}, "sites": [["Ni", "6b", 0, 0, 0], ["C", "6a", 0, 0, 0.25], ["O", "18e", 0.2799, 0, 0.25]]}}, "values": {"volume_Å3_per_atom": 9.47, "density_g_per_cm3": 4.16, "formation_energy_eV_per_atom": -1.575, "band_gap_eV": 3.75, "least_direct_gap_eV": 3.8, "magnetic_order": "antiferromagnetic", "net_spin_moment_μB_per_formula_unit": 0.0, "largest_atomic_spin_moment_μB": 1.74}, "measured": ["Measured at an unlisted temperature: a = 4.612 Å and c = 14.735 Å (Pertlik, Acta Crystallographica C, 1986; COD 9007712). The relaxed volume is 4.7% larger. In the measured cell, the relaxed fractional coordinates put every atom within 0.02 Å of its measured place."], "notes_on_the_results": {"notes": ["Relaxed NiCO₃: space group R-3c, 10 atoms in the primitive cell, 9.47 Å³ per atom, 4.16 g/cm³", "Neighbours: Ni has 6 O at 2.12 Å [NiO₆ octahedron]. C has 3 O at 1.29 Å. O has 1 C at 1.29 Å and 2 Ni at 2.12 Å. The shortest Ni–Ni distance is 3.68 Å.", "Formation energy: −1.575 eV per atom, from Ni's fitted energy, graphite (space group P6_3/mmc) and O₂'s fitted energy.", "Magnetism: antiferromagnetic, with no net moment. Spins are opposed in all of the Ni–Ni pairs at 3.68 Å and in none at 4.67 Å. The spins form alternating (001) layers, 2.5 Å apart. The moments within atomic spheres, whose radii are about 0.4 of each atom's shortest bond and so grow with it, are Ni ±1.74 μB.", "This is the lowest state found from seven collinear starts. On the structure relaxed from parallel spins, rougher runs with fewer k-points give the states these energies in meV per Ni, by the share of Ni–Ni pairs that are opposed: this order (all at 3.68 Å and none at 4.67 Å), −6.0; 2/3 at 3.68 Å and 2/3 at 4.67 Å, −3.5; half at 3.68 Å and none at 4.67 Å, −3.0; half at 3.68 Å and 2/3 at 4.67 Å, −2.1; parallel, 0. With the full k-points, and relaxed only where that promised a gain, this state lies 6.0 meV per Ni below parallel spins. This order promised next to none, so its structure is the one to which the parallel start relaxed. The list leaves out further states, from −0.6 up.", "Occupations of the d shells' natural orbitals, out of 1 for each spin, with U = 6.2 eV on Ni: Ni, majority 1.00 × 5 and minority 1.00 × 3, 0.11 × 2.", "Band gap (PBE+U): 3.75 eV, indirect, from the zone-boundary point k = (0.5, 0, 0.5) to a point near k = (0.02, 0.38, 0.44). The least direct gap is 3.80 eV, at the zone-boundary point k = (0.5, 0, 0.5). Here k is in the reciprocal axes of the conventional cell."]}, "run_times": {"this_calculation": ["PBE+U single point, 12 runs: from 1 s (10 atoms, 108 k-points, light settings) to 14 s (20 atoms, 64 k-points, spin-polarised, light settings) on 4 vCPUs (AMD EPYC), summing to 74 s.", "PBE+U relaxation (10 atoms, 100 k-points, spin-polarised, 7 steps): 24 s on 4 vCPUs (AMD EPYC).", "PBE+U single point with band energies (10 atoms, 448 k-points, bands at 140 k-points, spin-polarised): 10 s on 16 vCPUs (AMD EPYC).", "PBE+U single point with band energies, 2 runs (10 atoms, 448 k-points, spin-polarised): 13 s (bands at 48 k-points) and 16 s (bands at 19 k-points) on 4 vCPUs (AMD EPYC).", "Together these used 11 vCPU-minutes."]}}